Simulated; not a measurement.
{"formula": "Rb5GaBr6", "space_group": "C2/m", "property": "band gap", "method": {"name": "HSE06, without phonons or spin–orbit coupling, but for the values that name the coupling", "program": "dft"}, "notes": ["Coordinates of k are in the reciprocal axes of the conventional cell."], "values": {"band_gap_eV": 4.81, "gap_type": "direct", "valence_top_at": "zone-boundary point k = (0, 0, 0.5)", "conduction_bottom_at": "zone-boundary point k = (0, 0, 0.5)", "least_direct_gap_eV": 4.81, "band_gap_with_spin_orbit_eV": 4.79}, "structure": {"cell": {"a": 8.259, "b": 14.308, "c": 8.258, "beta": 109.52}, "sites": [["Rb", "2a", 0, 0, 0], ["Rb", "4g", 0, 0.3306, 0], ["Rb", "4h", 0, 0.1659, 0.5], ["Ga", "2d", 0, 0.5, 0.5], ["Br", "4i", 0.2629, 0, 0.7422], ["Br", "8j", 0.2395, 0.3405, 0.7408]], "relaxed_in": "r²SCAN+rVV10", "starting_structure": "a calculated one from the Alexandria database"}, "ground_state": {"method": "r²SCAN+rVV10", "program": "dft", "energy_above_hull_meV_per_atom": 59, "band_gap_eV": 4.24, "magnetic_order": "none"}, "notes_on_the_results": {"notes": ["The gap with spin–orbit coupling is HSE06's, less the 0.02 eV that the coupling takes from the gap in r²SCAN on this structure."], "on_the_method": {"known_error": "In our tests on ten ionic halides to which it gave 4 to 6 eV, HSE06 was 1.1 to 2.6 eV narrower than the measured band gap."}}, "run_times": {"this_property": ["HSE06 single point with band energies (12 atoms, 18 k-points, bands at 9 k-points): 24 s on 16 vCPUs (Intel Xeon).", "r²SCAN single point, 2 runs (12 atoms): 13 s (3×3×3 k-mesh) and 19 s (100 k-points) on 4 vCPUs (Intel Xeon).", "r²SCAN single point with band energies, 2 runs (12 atoms, 3×3×3 k-mesh): 9 s (bands at 34 k-points) and 12 s (bands at 75 k-points) on 16 vCPUs (Intel Xeon).", "r²SCAN single point with band energies (12 atoms, 3×3×3 k-mesh, bands at 17 k-points): 25 s on 4 vCPUs (Intel Xeon).", "r²SCAN+SOC single point with band energies (12 atoms, 3×3×3 k-mesh, with a search for the band edges over many further k-points): 20 s on 16 vCPUs (Intel Xeon).", "Together these used 21 vCPU-minutes.", "Of these, the runs added for a study of the band edges with spin–orbit coupling (methods run: r²SCAN, r²SCAN+SOC) used 15 vCPU-minutes.", "A calculation may also rest on runs that weren't added for it."]}}